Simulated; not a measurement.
{"formula": "LaMo3(BO3)4", "space_group": "R32", "property": "altermagnetism and spin splitting", "method": {"name": "r²SCAN+U (U = 2.7 eV on Mo)", "program": "dft", "known_error": "Its classing of a given order agreed with a second analysis for all 137 antiferromagnets in our tests, so it is as sure as the calculated order and structure."}, "notes": ["These values belong to the calculated collinear order, which may well not be the real one, and another order would have others.", "The remaining notes are on the crystal's structure and ground state.", "The gap in r²SCAN+U may be too narrow, but a U on Mo or W can also open a gap in a crystal that is really a metal.", "r²SCAN+U can choose the wrong magnetic order, or give one to a crystal that really has none."], "caution": "The crystal's structure or ground state is in some doubt; see the notes after the results.", "values": {"is_altermagnet": false, "largest_spin_moment_within_a_sphere_μB": 1.76}, "structure": {"cell": {"a": 9.876, "c": 8.031}, "sites": [["La", "3a", 0, 0, 0], ["Mo", "9d", 0.5529, 0, 0], ["B", "3b", 0, 0, 0.5], ["B", "9e", 0.4443, 0, 0.5], ["O", "9e", 0.5847, 0, 0.5], ["O", "9e", 0.8608, 0, 0.5], ["O", "18f", 0.0231, 0.2149, 0.1783]], "relaxed_in": "r²SCAN+U (U = 2.7 eV on Mo)", "starting_structure": "a calculated one from the Alexandria database"}, "ground_state": {"method": "r²SCAN+U", "program": "dft", "energy_above_hull_meV_per_atom": 27, "magnetic_order": "antiferromagnetic"}, "notes_on_the_results": {"notes": ["In the calculated order, spins are opposed in all of the Mo–Mo pairs at 3.31 Å and in 1/3 at 4.61 Å. The real crystal's pattern can be another.", "It isn't an altermagnet, since a translation takes one spin's atoms to the other's, which makes the two spins' bands the same at every k-point. None of the orders that were searched is one.", "The remaining notes are on the crystal's structure and ground state.", "A U works against bonds between atoms of Mo or W, and favours moments in their place: in our tests with r²SCAN, it removed the pairs of MoO₂'s measured structure, and took the real La₂Mo₂O₇ from 9 to 67 meV per atom above the hull. Here such atoms have moments and lie near enough to bond, so those moments, the structure and any gap may be false, and the crystal may seem more stable than it is."]}}